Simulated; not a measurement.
{"defect": "interstitial Cu", "place": "0.7 Å into the Si from interface 1, the (001) interface of Si₀.₇₅Ge₀.₂₅ under Si", "stack": "Si₀.₇₅Ge₀.₂₅ on Si(001)", "series": ["an interstitial at one place by the interface (at atom Si125) in a stack of Si₀.₇₅Ge₀.₂₅ on Si(001), by its element"], "model": "The clean cell has 240 atoms and is 12.2 × 12.2 Å in the plane. It repeats 17 Å of Si₀.₇₅Ge₀.₂₅ and 16 Å of Si, with no vacuum. The cell is a coherent (001) superlattice of 17 Å of Si₀.₇₅Ge₀.₂₅ and 16 Å of Si, with Si's r²SCAN lattice constant in the plane (a = 5.444 Å). The Si₀.₇₅Ge₀.₂₅ is compressed by 0.9%. The alloy is quasi-random, with nearly its mean composition in each plane, and its band edges are those of a small cell that was chosen to match larger random ones'. It was built from the ideal lattices, and r²SCAN relaxed its atoms and, with the alloy ordered, its period.", "method": "Plane-wave PAW DFT in our DFT code, with waves that fade out about a cutoff of 510 eV and end at 561, the one k-point (¼, ¼, ¼) and 0.01 eV of Gaussian smearing. The meta-GGA r²SCAN and the screened hybrid HSE06 each relaxed all the atoms, at a fixed lattice. The learned potential PET-MAD, which knows no charge, relaxed 64 starts near this site and proposed 24 forms. Rough neutral single points, and then the relaxed states' orbitals, suggested which charges could be stable with the Fermi level between about -0.3 and 1.1 eV on HSE06's scale below. No charge past ±4 was tried, nor past ±2 in a cell that differs from the clean one only by an O atom or an added H. r²SCAN relaxed the likeliest forms, and some that were built by rule, with the charge +1 or 0. In each charge that it held, it also relaxed any new form among the lowest two that another learned potential found from those forms and 32 or more distortions. That search had two rounds, whose starts and forms are counted together, repeats included. The second had more and other distortions, and handed up to twice as many forms to r²SCAN. HSE06 relaxed the lowest of them and further starts, with the charge +1 or 0. Each charge's lowest state was then solved again, in every functional, with a free spin and a search for lower electronic states. A charge counts only if it stays at the defect. Its periodic images are removed by this study's own solution of Komsa and Pasquarello's model, with a Gaussian charge and a fitted dipole between layers of calculated permittivity, lined up at the far atoms. As a check, HSE06 relaxed each state again in a cell of twice the area, without that search. A layer's band edges are calculated apart, in the same functional on a k-mesh, and lined up by the potential at its inner atoms. They are the bulk material's, and lack a thin layer's confinement, though a monolayer's are those of the lone sheet. A crystal's have r²SCAN's shift from spin–orbit coupling, which nothing else has, and a glass's lie in the tails of its bands. No energy has vibrations or temperature.", "known_errors": "Against 10 measured levels of dangling bonds at Si and SiC under SiO₂, HSE06 was 0.58 eV off on average (28% of the gap). That failed our check, as it did no better between like cases than predicting no change. On Si its +1/0 levels were on average 0.31 eV too low (28%), and its 0/−1 levels 0.13 eV too high (12%). On SiC those of a C adatom over a second-layer C, which may not be the measured centre, were 2.01 eV too high (62%). Against 46 measured levels of main-group defects in bulk crystals, placed in the middle of such stacks' channels, HSE06 gave a value for 43, and was 0.13 eV off on average (7% of the gap). That missed our marks, but beat predicting no change between like cases. Against 24 measured levels of transition metals placed likewise, HSE06 was 0.18 eV off on average (13% of the gap). That passed our check. Against 7 measured valence offsets of heterojunctions, HSE06 was 0.12 eV off on average (23% of their size). That missed our marks, but beat predicting no change between like cases. HSE06's isotropic hyperfine couplings were a median of 22% from 9 measured ones. That missed our marks, but beat predicting no change between like cases. This stack's HSE06 barrier for holes from Si₀.₇₅Ge₀.₂₅ into Si, as a mean over its interfaces, is 0.04 eV (21%) over the median of 4 laboratories' measurements. A 4×4 k-mesh moved r²SCAN's formation energies of seven defects by up to 0.03 eV (about 1%) in a stack on Si that is 12 Å wide, and a Si vacancy's by 0.18 eV (about 5%) in one of 11 Å. The search for forms had one round unless the method says two, and it can miss a lower one, above all in a glass. After one round, a harder search put some charge over 0.1 eV lower in r²SCAN in 18 of 70 random defects, by 0.55 eV on average (19% of those formation energies) and up to 1.3. After two, a third round did so in 8 of 50 others, by 0.47 eV on average (23% of those formation energies) and up to 1.0. A state with fewer than two unpaired electrons had our DFT code's light search for lower electronic states, and its standard one lowered none of 180 such states. In 139 defects, VASP's r²SCAN levels on the same structures differed by 0.02 eV on average (0.8% of the first layer's HSE06 gap).", "notes": ["None of the other charges that were tried gave HSE06 a deep level in that range. This cell can't show a shallow level."], "conventions": "Edges, levels and orbitals count from each functional's own valence edge of Si₀.₇₅Ge₀.₂₅, where that layer comes nearest to the defect. A formation energy has the Fermi level there, and exchanges atoms with fcc Cu. A solid element has its r²SCAN structure, a dense k-mesh, and no spin unless it's Cr, Mn, Fe, Co or Ni. A hybrid's energy for a metal is a doubtful zero, as the program often warned there of an unstable state, and its search lowered Co and Ni by 0.1 to 0.3 eV an atom. Atoms keep their numbers in the clean stack. The near atoms' places count from the defect's centre, with z across the layers. Each is at its periodic image nearest that, so a bond may cross the cell's edge. An IAO charge is an atom's charge in our DFT code's intrinsic atomic orbitals.", "band_edges_eV": {"HSE06": {"Si₀.₇₅Ge₀.₂₅": {"valence": 0.0, "conduction": 0.91}, "Si": {"valence": -0.26, "conduction": 0.86}}, "HISS": {"Si₀.₇₅Ge₀.₂₅": {"valence": 0.0, "conduction": 1.17}, "Si": {"valence": -0.28, "conduction": 1.12}}, "TASK": {"Si₀.₇₅Ge₀.₂₅": {"valence": 0.0, "conduction": 0.83}, "Si": {"valence": -0.25, "conduction": 0.75}}, "r²SCAN": {"Si₀.₇₅Ge₀.₂₅": {"valence": 0.0, "conduction": 0.57}, "Si": {"valence": -0.24, "conduction": 0.52}}, "G₀W₀ from HSE06, in the bulk crystal, on HSE06's scale, with no like correction to the defect's levels": {"known_error": "G₀W₀'s edges aren't shown to be better than the hybrids'. It has no vertex terms or vibrations, its gap of Si is 1.41 eV, or 26% over the 1.12 measured at room temperature, and a start from r²SCAN made seven crystals' gaps 6 to 15% narrower.", "Si₀.₇₅Ge₀.₂₅": {"valence": -0.55, "conduction": 0.62}, "Si": {"valence": -0.81, "conduction": 0.6}}}, "lowest held charges as the Fermi level rises through the gap of Si₀.₇₅Ge₀.₂₅": {"HSE06": ["+1"], "HISS": ["+1"], "TASK": ["+1"], "r²SCAN": ["+1"]}, "charge_states": [{"charge": "+1", "formation_energy_eV": {"HSE06": 1.05, "HISS": 0.99, "r²SCAN": 1.38}, "in_HSE06": {"net_spin_moment_mu_B": 0, "atoms": [{"atom": "Cu241", "bonds_angstrom": {"Si133": 2.432, "Si112": 2.434, "Si140": 2.438, "Si116": 2.438, "Si130": 2.717, "Si122": 2.732, "Si126": 2.735, "Si110": 2.741, "Si150": 2.765, "Si125": 2.767}, "iao_charge": 0.78}], "new_bonds_angstrom": {"Si110–Cu241": 2.74, "Si112–Cu241": 2.43, "Si116–Cu241": 2.44, "Si122–Cu241": 2.73, "Si125–Cu241": 2.77, "Si126–Cu241": 2.74, "Si130–Cu241": 2.72, "Si133–Cu241": 2.43, "Si140–Cu241": 2.44, "Si150–Cu241": 2.76}, "largest_move_of_a_host_atom_angstrom": {"within 5 Å": 0.08, "beyond": 0.02}, "included_correction_for_periodic_images_eV": 0.05, "near_atoms_angstrom": {"Cu241": [0.0, 0.0, 0.0], "Si133": [1.87, 0.64, 1.42], "Si112": [0.62, -1.89, -1.41], "Si140": [-1.89, -0.6, 1.42], "Si116": [-0.65, 1.88, -1.41], "Si130": [-1.2, -2.44, 0.04], "Si122": [2.45, -1.21, 0.0], "Si126": [1.21, 2.46, 0.0], "Si110": [-0.03, -0.01, -2.74], "Si150": [-0.01, 0.02, 2.76], "Si125": [-2.47, 1.25, 0.01], "Si113": [3.04, 3.03, -1.35], "Si137": [3.03, -3.03, 1.38], "Ge120": [-3.05, -3.04, -1.35], "Si118": [4.27, -0.59, -1.38], "Si132": [-0.6, -4.26, 1.41], "Ge93": [1.84, 0.6, -4.1]}}, "change of HSE06's formation energy in a cell of twice the area, eV": 0.0}], "charges_tried_and_not_held": {"HSE06": {"0": "an electron lay in the stack's own empty states, wholly or in part"}, "r²SCAN": {"0": "an electron lay in the stack's own empty states, wholly or in part"}}, "agreement_of_the_functionals": {"formation_energies_of_one_sign": "1 of 1"}, "run_times": ["r²SCAN relaxation in our DFT code (240 atoms): 38 s on 16 vCPUs (AMD EPYC).", "search of the defect's forms with the learned potential PET-MAD, 2 runs (241 atoms): 253 to 301 s each on 16 vCPUs (AMD EPYC).", "r²SCAN single point with a search for lower states in our DFT code (240 atoms): 121 s on 16 vCPUs (AMD EPYC).", "r²SCAN rough single points on the proposed forms in our DFT code, 7 runs (241 atoms): 42 to 186 s each on 16 vCPUs (AMD EPYC 9755, Intel Xeon 6975P-C).", "r²SCAN relaxation in our DFT code, 9 runs (241 atoms): 11 to 17 s each on one H100.", "relaxations with a learned potential, and not DFT, 2 runs (241 atoms): 6 to 11 s each on one shared H100.", "r²SCAN single point with a search for lower states in our DFT code (241 atoms): 15 s on one H100.", "HSE06 relaxation in our DFT code, 2 runs (240 to 480 atoms): 15 to 34 s each on one H200.", "HSE06 single point with a search for lower states in our DFT code (240 atoms): 36 s on one H200.", "HSE06 relaxation in our DFT code, 3 runs (241 to 481 atoms): 17 to 54 s each on one H100.", "HSE06 single point with a search for lower states in our DFT code (241 atoms): 44 s on one H100.", "HISS single point with a search for lower states in our DFT code (241 atoms): 72 s on one H100.", "HISS single point with a search for lower states in our DFT code (240 atoms): 59 s on one H200.", "TASK single point with a search for lower states in our DFT code (241 atoms): 29 s on one H100.", "TASK single point with a search for lower states in our DFT code (240 atoms): 140 s on 16 vCPUs (AMD EPYC)."]}